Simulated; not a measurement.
{"formula": "NaLi3U2S6", "space_group": "C2/m", "property": "magnetic ground state among collinear orders", "method": {"name": "r²SCAN", "program": "dft", "known_error": "On compounds of Ce, Yb and the actinides in our tests, it told rightly whether a magnet has a net moment or is an antiferromagnet in 29 of 41, and gave moments to 30 of 43 that have no magnetic order. Its competing phases and elements may have used any of our builds. Put on one zero, their energies agreed within 0.13 meV per atom in nine of ten, but about one magnetic run in fifty ended in another state."}, "notes": ["The moments are spins alone, and a site's is that within a sphere whose radius is about 0.4 of its atom's shortest bond.", "A label such as S1 counts that element's sites, in the structure's order.", "A partly filled 5f shell has several states in r²SCAN, and a calculation can end in one that is up to 0.1 eV per atom above the lowest, with another gap and another ranking of the magnetic orders.", "The moments on uranium are the spins alone, without the orbital moment, which opposes the spin and is usually as large or larger. The real moments on uranium, and their order, may be quite different, or they may vanish.", "r²SCAN puts the filled 5f levels of uranium too high and the empty ones too low, so the real gap may be much wider than r²SCAN's."], "caution": "Some of these results are doubtful; see the notes after them.", "values": {"magnetic_order": "ferromagnetic", "kind_of_order_is_decided_in_this_method": false, "net_moment_μB_per_formula_unit": 4.0, "magnetisation_T": 0.19, "site_moments_μB": {"U": [1.87, 1.84], "S1": -0.06, "S2": -0.05, "S3": -0.06}, "list_of_orders": null}, "structure": {"cell": {"a": 16.422, "b": 3.987, "c": 7.788, "beta": 101.49}, "sites": [["Na", "2a", 0, 0, 0], ["Li", "2c", 0, 0, 0.5], ["Li", "4i", 0.34, 0, 0.1635], ["U", "4i", 0.341, 0, 0.6798], ["S", "4i", 0.17, 0, 0.5726], ["S", "4i", 0.1743, 0, 0.0932], ["S", "4i", 0.4998, 0, 0.7355]], "relaxed_in": "r²SCAN", "starting_structure": "a calculated one from the Alexandria database"}, "ground_state": {"method": "r²SCAN", "program": "dft", "energy_above_hull_meV_per_atom": null}, "notes_on_the_results": {"notes": ["The magnetic order is undecided, since the lowest states are too close to rank with confidence. One of them has opposed spins and no net moment, and the values are for another.", "This is the lowest state found from 14 collinear starts. With the full k-points, and relaxed only where that promised a gain, the best other state lies 0.9 meV per U higher. In the rougher runs, an opposed order has a gap in r²SCAN that is 0.05 eV wider than parallel spins'.", "The runs that ranked the magnetic orders may have filled the f orbitals differently, so the energies of the first, rougher runs aren't listed.", "An order of the f orbitals shifts atoms by up to 0.02 Å, which is averaged out in the structure that is given. Before that averaging, U has 6 S at 2.56 to 2.78 Å.", "The f electrons can settle in several states here, and a plain start needn't reach the lowest. So after a first relaxation and search of the magnetic orders, the DFT code searched for it, on coarse settings and with no symmetry imposed. The r²SCAN structure and order were then found again, starting from that search's orbitals, which may have less symmetry than the structure that is given. A lower state may still exist, as in a larger cell. The starts and orders that this record tells of are the second search's. Each search of the orbitals was also tried with a negligible U, of 10⁻⁶ eV, which can change where it ends. The crystal isn't compared with competing phases, since their orbitals weren't searched in that way. The ground state wasn't run with spin–orbit coupling, since such a run can't be started from chosen orbitals here."]}}